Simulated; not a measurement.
{"formula": "Ti3CrC2As2", "space_group": "P3m1", "property": "Bader charges", "method": {"name": "r²SCAN, with Bader's analysis of the density", "program": "our DFT code", "known_error": "In our tests on over 100 crystals, our DFT code's and VASP's mean charges of an element differed by 0.01 e in the median, and by about 0.3 e at most, in perchlorates, where our DFT code's match a calculation with all the electrons."}, "notes": ["Sites are numbered by element in the order of the structure's list, and are given only where an element's atoms differ by 0.05 e or more.", "A Bader charge is not an oxidation state: in a salt it's usually smaller, and in an alloy it also counts how the atoms share the space.", "Our own script averages the atoms' charges, and gives any maximum of the density on a bond between two like atoms of a non-metal or metalloid to those atoms.", "Electrons between the atoms, as in an electride, count as an atom's unless the density has a maximum there.", "The remaining notes are on the crystal's structure and ground state.", "r²SCAN puts the magnetic metals Cr, Fe and Co too low in energy beside many of their compounds, so one that has been made can seem unstable, most of all where that element is among its competing phases.", "A non-collinear magnetic order, of which none was calculated, may be lower.", "r²SCAN can give a metal moments that are too large, or that the real one lacks, and can choose the wrong order."], "caution": "The crystal's structure or ground state is in some doubt; see the notes after the results.", "values": {"mean_charges_e": {"Ti": 1.61, "Cr": 1.15, "C": -1.89, "As": -1.09}, "charges_of_unlike_sites_e": {"C1": -2.02, "C2": -1.76, "As1": -1.01, "As2": -1.18}, "mean_basin_volumes_Å3": {"Ti": 8.9, "Cr": 9.3, "C": 13.1, "As": 20.5}}, "structure": {"cell": {"a": 3.203, "c": 11.626}, "sites": [["Ti", "1a", 0, 0, 0], ["Ti", "1a", 0, 0, 0.3146], ["Ti", "1b", "1/3", "2/3", 0.5097], ["Cr", "1b", "1/3", "2/3", 0.8154], ["C", "1c", "2/3", "1/3", 0.4124], ["C", "1c", "2/3", "1/3", 0.9072], ["As", "1a", 0, 0, 0.6709], ["As", "1b", "1/3", "2/3", 0.1571]], "relaxed_in": "r²SCAN", "starting_structure": "a calculated one from the Open Quantum Materials Database"}, "ground_state": {"method": "r²SCAN", "program": "our DFT code", "energy_above_hull_meV_per_atom": 66, "magnetic_order": "antiferromagnetic"}, "notes_on_the_results": {"notes": ["The remaining notes are on the crystal's structure and ground state.", "In its magnetic order, a distortion shifts atoms by up to 0.06 Å, which is averaged out in the structure that is given."]}, "run_times": {"this_property": ["Our DFT code, r²SCAN single point with Bader charges (32 atoms, 288 k-points, spin-polarised): 4.0 min on 16 vCPUs (AMD EPYC)."]}}